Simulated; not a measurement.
{"formula": "ZnMnF4", "space_group": "Cc", "property": "band gap", "method": {"name": "HSE06, without phonons or spin–orbit coupling", "program": "dft"}, "notes": ["Excitations within a partly filled d shell can absorb light far below this gap.", "Coordinates of k are in the reciprocal axes of the conventional cell.", "The remaining notes are on the crystal's structure and ground state.", "r²SCAN+U can choose the wrong magnetic order, or give one to a crystal that really has none."], "values": {"band_gap_eV": 4.61, "gap_type": "indirect", "valence_top_at": "zone-boundary point k = (1, 0, 0)", "conduction_bottom_at": "Γ", "least_direct_gap_eV": 4.82, "least_direct_gap_at": "Γ", "sizes_of_the_largest_moments_within_atomic_spheres_μB": {"Mn": 4.25}}, "structure": {"cell": {"a": 11.104, "b": 5.285, "c": 5.126, "beta": 112.26}, "sites": [["Zn", "4a", 0, 0.2049, 0], ["Mn", "4a", 0.2447, 0.2375, 0.7686], ["F", "4a", 0.12, 0.0572, 0.3917], ["F", "4a", 0.1421, 0.4306, 0.9992], ["F", "4a", 0.3678, 0.0923, 0.5631], ["F", "4a", 0.3992, 0.405, 0.0909]], "relaxed_in": "r²SCAN+U (U = 1.7 eV on Mn)", "starting_structure": "a calculated one from the Materials Project"}, "ground_state": {"method": "r²SCAN+U", "program": "dft", "energy_above_hull_meV_per_atom": 49, "band_gap_eV": 3.38, "magnetic_order": "antiferromagnetic"}, "notes_on_the_results": {"notes": ["The remaining notes are on the crystal's structure and ground state.", "The crystal's relaxation began in space group P1 with 12 atoms in the primitive cell, and ended within 0.03 Å of the higher symmetry of space group Cc.", "Another structure of this formula, one from Alexandria in space group P2_1/c, lies 46 meV per atom below the crystal."], "on_the_method": {"known_error": "We have no test on such salts of divalent manganese, and in our tests on ten ionic halides without moments, to which it gave 4 to 6 eV, HSE06 was 1.1 to 2.6 eV narrower than the measured band gap."}}, "run_times": {"this_property": ["HSE06 single point with band energies (12 atoms, 45 k-points, bands at 9 k-points, spin-polarised): 23 s on 16 vCPUs (AMD EPYC)."]}}